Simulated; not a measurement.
{"formula": "Tl2S5", "space_group": "P2_12_12_1", "property": "infrared spectrum", "method": {"name": "r²SCAN+rVV10, from the harmonic vibrations at Γ and the Born charges, with the response to a field in r²SCAN", "program": "dft", "known_error": "In our tests of r²SCAN on 200 measured infrared and Raman lines of 41 crystals, half of the frequencies were within 1.6% and nine in ten within 7%, soft ones worst, but no intensity was compared with a measurement."}, "notes": ["By symmetry, the optical modes are 21A, seen in Raman spectra alone; and 20B1 + 20B2 + 20B3, seen in both Raman and infrared spectra.", "Only a few kinds of bond are examined in naming a mode's motion, so it may also stretch others.", "The lines are at their harmonic, transverse frequencies. Stability away from Γ wasn't calculated. Intensities are areas, averaged over directions and for a mole of the formula as it's written. A relative one has the largest as 100, and is null where symmetry forbids the line. Brackets give the direction of the field that is absorbed. Only the main shares of the kinetic energy are given.", "The values leave out spin–orbit coupling.", "The remaining notes are on the crystal's structure and ground state.", "The gap in r²SCAN+rVV10 is typically 20 to 30% too narrow, by our tests."], "caution": "Some of these results are doubtful; see the notes after them.", "values": {"infrared_active_lines": 60, "strongest_line_cm-1": 469, "its_intensity_km_per_mol": 102, "total_intensity_km_per_mol": 896, "highest_polar_longitudinal_frequency_cm-1": 491, "lines": [{"frequency_cm-1": 19, "symmetry": "A", "relative_intensity": null, "raman_active": true, "kinetic_energy": "Tl 76%, S 24%"}, {"frequency_cm-1": 19, "symmetry": "B1 (∥ c)", "relative_intensity": 0, "raman_active": true, "kinetic_energy": "Tl 86%"}, {"frequency_cm-1": 20, "symmetry": "A", "relative_intensity": null, "raman_active": true, "kinetic_energy": "Tl 87%"}, {"frequency_cm-1": 27, "symmetry": "B3 (∥ a)", "relative_intensity": 3, "raman_active": true, "kinetic_energy": "Tl 90%"}, {"frequency_cm-1": 29, "symmetry": "B1 (∥ c)", "relative_intensity": 1, "raman_active": true, "kinetic_energy": "Tl 81%, S 19%"}, {"frequency_cm-1": 30, "symmetry": "A", "relative_intensity": null, "raman_active": true, "kinetic_energy": "Tl 84%, S 16%"}, {"frequency_cm-1": 31, "symmetry": "A", "relative_intensity": null, "raman_active": true, "kinetic_energy": "Tl 92%"}, {"frequency_cm-1": 31, "symmetry": "B2 (∥ b)", "relative_intensity": 2, "raman_active": true, "kinetic_energy": "Tl 82%, S 18%"}, {"frequency_cm-1": 34, "symmetry": "B3 (∥ a)", "relative_intensity": 0, "raman_active": true, "kinetic_energy": "Tl 90%"}, {"frequency_cm-1": 35, "symmetry": "B2 (∥ b)", "relative_intensity": 0, "raman_active": true, "kinetic_energy": "Tl 92%"}, {"frequency_cm-1": 35, "symmetry": "B3 (∥ a)", "relative_intensity": 0, "raman_active": true, "kinetic_energy": "Tl 91%"}, {"frequency_cm-1": 40, "symmetry": "B2 (∥ b)", "relative_intensity": 0, "raman_active": true, "kinetic_energy": "Tl 94%"}, {"frequency_cm-1": 40, "symmetry": "A", "relative_intensity": null, "raman_active": true, "kinetic_energy": "Tl 93%"}, {"frequency_cm-1": 42, "symmetry": "B1 (∥ c)", "relative_intensity": 6, "raman_active": true, "kinetic_energy": "Tl 88%"}, {"frequency_cm-1": 43, "symmetry": "B3 (∥ a)", "relative_intensity": 0, "raman_active": true, "kinetic_energy": "Tl 93%"}, {"frequency_cm-1": 45, "symmetry": "B1 (∥ c)", "relative_intensity": 2, "raman_active": true, "kinetic_energy": "Tl 85%"}, {"frequency_cm-1": 47, "symmetry": "B3 (∥ a)", "relative_intensity": 0, "raman_active": true, "kinetic_energy": "Tl 95%"}, {"frequency_cm-1": 47, "symmetry": "B2 (∥ b)", "relative_intensity": 0, "raman_active": true, "kinetic_energy": "Tl 86%"}, {"frequency_cm-1": 50, "symmetry": "B1 (∥ c)", "relative_intensity": 14, "raman_active": true, "kinetic_energy": "Tl 90%"}, {"frequency_cm-1": 51, "symmetry": "B2 (∥ b)", "relative_intensity": 3, "raman_active": true, "kinetic_energy": "Tl 90%"}, {"frequency_cm-1": 52, "symmetry": "B2 (∥ b)", "relative_intensity": 35, "raman_active": true, "kinetic_energy": "S 69%, Tl 31%"}, {"frequency_cm-1": 53, "symmetry": "A", "relative_intensity": null, "raman_active": true, "kinetic_energy": "Tl 97%"}, {"frequency_cm-1": 56, "symmetry": "B3 (∥ a)", "relative_intensity": 36, "raman_active": true, "kinetic_energy": "S 86%"}, {"frequency_cm-1": 57, "symmetry": "A", "relative_intensity": null, "raman_active": true, "kinetic_energy": "S 75%, Tl 25%"}, {"frequency_cm-1": 58, "symmetry": "B1 (∥ c)", "relative_intensity": 32, "raman_active": true, "kinetic_energy": "S 72%, Tl 28%"}, {"frequency_cm-1": 66, "symmetry": "B1 (∥ c)", "relative_intensity": 4, "raman_active": true, "kinetic_energy": "S 79%, Tl 21%"}, {"frequency_cm-1": 66, "symmetry": "B3 (∥ a)", "relative_intensity": 6, "raman_active": true, "kinetic_energy": "S 83%, Tl 17%"}, {"frequency_cm-1": 68, "symmetry": "A", "relative_intensity": null, "raman_active": true, "kinetic_energy": "S 86%", "motion": "shifts S₅ groups"}, {"frequency_cm-1": 69, "symmetry": "B1 (∥ c)", "relative_intensity": 12, "raman_active": true, "kinetic_energy": "S 85%, Tl 15%", "motion": "shifts S₅ groups"}, {"frequency_cm-1": 72, "symmetry": "B2 (∥ b)", "relative_intensity": 17, "raman_active": true, "kinetic_energy": "S 86%"}, {"frequency_cm-1": 77, "symmetry": "B3 (∥ a)", "relative_intensity": 20, "raman_active": true, "kinetic_energy": "S 94%", "motion": "shifts S₅ groups"}, {"frequency_cm-1": 78, "symmetry": "B2 (∥ b)", "relative_intensity": 0, "raman_active": true, "kinetic_energy": "S 90%", "motion": "shifts S₅ groups"}, {"frequency_cm-1": 78, "symmetry": "A", "relative_intensity": null, "raman_active": true, "kinetic_energy": "S 90%", "motion": "turns S₅ groups"}, {"frequency_cm-1": 85, "symmetry": "B3 (∥ a)", "relative_intensity": 0, "raman_active": true, "kinetic_energy": "S 95%"}, {"frequency_cm-1": 87, "symmetry": "A", "relative_intensity": null, "raman_active": true, "kinetic_energy": "S 95%", "motion": "shifts S₅ groups"}, {"frequency_cm-1": 90, "symmetry": "B1 (∥ c)", "relative_intensity": 2, "raman_active": true, "kinetic_energy": "S 90%", "motion": "turns S₅ groups"}, {"frequency_cm-1": 94, "symmetry": "B2 (∥ b)", "relative_intensity": 54, "raman_active": true, "kinetic_energy": "S 94%", "motion": "turns S₅ groups"}, {"frequency_cm-1": 103, "symmetry": "B3 (∥ a)", "relative_intensity": 25, "raman_active": true, "kinetic_energy": "S 88%"}, {"frequency_cm-1": 107, "symmetry": "B1 (∥ c)", "relative_intensity": 8, "raman_active": true, "kinetic_energy": "S 93%", "motion": "turns S₅ groups"}, {"frequency_cm-1": 110, "symmetry": "A", "relative_intensity": null, "raman_active": true, "kinetic_energy": "S 91%"}, {"frequency_cm-1": 111, "symmetry": "B2 (∥ b)", "relative_intensity": 4, "raman_active": true, "kinetic_energy": "S 95%"}, {"frequency_cm-1": 112, "symmetry": "B1 (∥ c)", "relative_intensity": 69, "raman_active": true, "kinetic_energy": "S 93%", "motion": "bends S₅ groups"}, {"frequency_cm-1": 119, "symmetry": "B2 (∥ b)", "relative_intensity": 63, "raman_active": true, "kinetic_energy": "S 96%"}, {"frequency_cm-1": 122, "symmetry": "B3 (∥ a)", "relative_intensity": 7, "raman_active": true, "kinetic_energy": "S 97%", "motion": "bends S₅ groups"}, {"frequency_cm-1": 123, "symmetry": "B1 (∥ c)", "relative_intensity": 13, "raman_active": true, "kinetic_energy": "S 95%", "motion": "bends S₅ groups"}, {"frequency_cm-1": 123, "symmetry": "A", "relative_intensity": null, "raman_active": true, "kinetic_energy": "S 97%", "motion": "bends S₅ groups"}, {"frequency_cm-1": 129, "symmetry": "B2 (∥ b)", "relative_intensity": 32, "raman_active": true, "kinetic_energy": "S 97%", "motion": "bends S₅ groups"}, {"frequency_cm-1": 132, "symmetry": "A", "relative_intensity": null, "raman_active": true, "kinetic_energy": "S 98%", "motion": "turns S₅ groups"}, {"frequency_cm-1": 137, "symmetry": "B2 (∥ b)", "relative_intensity": 2, "raman_active": true, "kinetic_energy": "S 91%"}, {"frequency_cm-1": 139, "symmetry": "B3 (∥ a)", "relative_intensity": 59, "raman_active": true, "kinetic_energy": "S 94%", "motion": "bends S₅ groups"}, {"frequency_cm-1": 142, "symmetry": "A", "relative_intensity": null, "raman_active": true, "kinetic_energy": "S 97%", "motion": "bends S₅ groups"}, {"frequency_cm-1": 149, "symmetry": "B3 (∥ a)", "relative_intensity": 13, "raman_active": true, "kinetic_energy": "S 97%", "motion": "turns S₅ groups"}, {"frequency_cm-1": 154, "symmetry": "B1 (∥ c)", "relative_intensity": 0, "raman_active": true, "kinetic_energy": "S 98%", "motion": "turns S₅ groups"}, {"frequency_cm-1": 172, "symmetry": "B1 (∥ c)", "relative_intensity": 44, "raman_active": true, "kinetic_energy": "S 99%", "motion": "bends S₅ groups"}, {"frequency_cm-1": 175, "symmetry": "B3 (∥ a)", "relative_intensity": 11, "raman_active": true, "kinetic_energy": "S 99%", "motion": "bends S₅ groups"}, {"frequency_cm-1": 178, "symmetry": "A", "relative_intensity": null, "raman_active": true, "kinetic_energy": "S 99%", "motion": "bends S₅ groups"}, {"frequency_cm-1": 186, "symmetry": "B2 (∥ b)", "relative_intensity": 2, "raman_active": true, "kinetic_energy": "S 99%", "motion": "bends S₅ groups"}, {"frequency_cm-1": 252, "symmetry": "A", "relative_intensity": null, "raman_active": true, "kinetic_energy": "S 100%", "motion": "bends S₅ groups"}, {"frequency_cm-1": 257, "symmetry": "B3 (∥ a)", "relative_intensity": 0, "raman_active": true, "kinetic_energy": "S 100%", "motion": "bends S₅ groups"}, {"frequency_cm-1": 259, "symmetry": "B2 (∥ b)", "relative_intensity": 37, "raman_active": true, "kinetic_energy": "S 100%", "motion": "bends S₅ groups"}, {"frequency_cm-1": 261, "symmetry": "B1 (∥ c)", "relative_intensity": 2, "raman_active": true, "kinetic_energy": "S 100%", "motion": "bends S₅ groups"}, {"frequency_cm-1": 262, "symmetry": "B2 (∥ b)", "relative_intensity": 0, "raman_active": true, "kinetic_energy": "S 100%", "motion": "bends S₅ groups"}, {"frequency_cm-1": 262, "symmetry": "A", "relative_intensity": null, "raman_active": true, "kinetic_energy": "S 100%", "motion": "bends S₅ groups"}, {"frequency_cm-1": 268, "symmetry": "B3 (∥ a)", "relative_intensity": 5, "raman_active": true, "kinetic_energy": "S 100%", "motion": "bends S₅ groups"}, {"frequency_cm-1": 268, "symmetry": "B1 (∥ c)", "relative_intensity": 11, "raman_active": true, "kinetic_energy": "S 100%", "motion": "bends S₅ groups"}, {"frequency_cm-1": 372, "symmetry": "B2 (∥ b)", "relative_intensity": 21, "raman_active": true, "kinetic_energy": "S 100%", "motion": "stretches S–S antisymmetrically"}, {"frequency_cm-1": 373, "symmetry": "B1 (∥ c)", "relative_intensity": 2, "raman_active": true, "kinetic_energy": "S 100%", "motion": "stretches S–S antisymmetrically"}, {"frequency_cm-1": 374, "symmetry": "A", "relative_intensity": null, "raman_active": true, "kinetic_energy": "S 100%", "motion": "stretches S–S antisymmetrically"}, {"frequency_cm-1": 375, "symmetry": "B3 (∥ a)", "relative_intensity": 4, "raman_active": true, "kinetic_energy": "S 100%", "motion": "stretches S–S antisymmetrically"}, {"frequency_cm-1": 428, "symmetry": "B2 (∥ b)", "relative_intensity": 0, "raman_active": true, "kinetic_energy": "S 100%", "motion": "stretches S–S symmetrically"}, {"frequency_cm-1": 429, "symmetry": "A", "relative_intensity": null, "raman_active": true, "kinetic_energy": "S 100%", "motion": "stretches S–S symmetrically"}, {"frequency_cm-1": 429, "symmetry": "B1 (∥ c)", "relative_intensity": 0, "raman_active": true, "kinetic_energy": "S 100%", "motion": "stretches S–S symmetrically"}, {"frequency_cm-1": 429, "symmetry": "B3 (∥ a)", "relative_intensity": 0, "raman_active": true, "kinetic_energy": "S 100%", "motion": "stretches S–S symmetrically"}, {"frequency_cm-1": 469, "symmetry": "B3 (∥ a)", "relative_intensity": 100, "raman_active": true, "kinetic_energy": "S 100%", "motion": "stretches S–S"}, {"frequency_cm-1": 470, "symmetry": "B1 (∥ c)", "relative_intensity": 4, "raman_active": true, "kinetic_energy": "S 100%", "motion": "stretches S–S"}, {"frequency_cm-1": 471, "symmetry": "A", "relative_intensity": null, "raman_active": true, "kinetic_energy": "S 100%", "motion": "stretches S–S"}, {"frequency_cm-1": 472, "symmetry": "B2 (∥ b)", "relative_intensity": 2, "raman_active": true, "kinetic_energy": "S 100%", "motion": "stretches S–S"}, {"frequency_cm-1": 487, "symmetry": "B1 (∥ c)", "relative_intensity": 76, "raman_active": true, "kinetic_energy": "S 100%", "motion": "stretches S–S"}, {"frequency_cm-1": 488, "symmetry": "B3 (∥ a)", "relative_intensity": 6, "raman_active": true, "kinetic_energy": "S 100%", "motion": "stretches S–S"}, {"frequency_cm-1": 490, "symmetry": "A", "relative_intensity": null, "raman_active": true, "kinetic_energy": "S 100%", "motion": "stretches S–S"}, {"frequency_cm-1": 491, "symmetry": "B2 (∥ b)", "relative_intensity": 2, "raman_active": true, "kinetic_energy": "S 100%", "motion": "stretches S–S"}]}, "structure": {"cell": {"a": 6.53, "b": 6.656, "c": 16.552}, "sites": [["Tl", "4a", 0.075, 0.2047, 0.3516], ["Tl", "4a", 0.1635, 0.4018, 0.9684], ["S", "4a", 0.0683, 0.7473, 0.327], ["S", "4a", 0.0745, 0.6211, 0.6997], ["S", "4a", 0.082, 0.3687, 0.6247], ["S", "4a", 0.0759, 0.9339, 0.9792], ["S", "4a", 0.2692, 0.8312, 0.6493]], "relaxed_in": "r²SCAN+rVV10", "starting_structure": "a measured one from the Crystallography Open Database"}, "ground_state": {"method": "r²SCAN+rVV10", "program": "dft", "energy_above_hull_meV_per_atom": 0, "magnetic_order": "none"}, "notes_on_the_results": {"notes": ["The Born charges, as means over directions and each element's atoms, are 2.03 for Tl and −0.81 for S. A line's dipole needn't follow from the mean Born charges, since their principal values run from 1.39 to 2.51 for Tl and from −2.22 to 0.76 for S.", "The lowest vibration at Γ, at 19 cm⁻¹, is too near zero to tell whether the crystal would distort."]}, "run_times": {"this_property": ["r²SCAN+rVV10 finite-difference Γ-point phonons with their ground state (28 atoms, 24 k-points): 15 s on one H100 GPU.", "r²SCAN DFPT permittivity and Born charges with their ground state (28 atoms, 24 k-points, further k-points of its own for the field's response): 69 s on 16 vCPUs (AMD EPYC).", "Together these used 18 vCPU-minutes and 15 s of an H100."]}}